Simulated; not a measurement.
{"formula": "Ni4In", "space_group": "I4/m", "property": "magnetic moments under pressure", "method": {"name": "r²SCAN, from cells of slightly less and more volume with the shape and atoms relaxed, at 0 K", "program": "dft", "known_error": "In our tests of r²SCAN on three strongly magnetic metals, the net moment's fall with pressure was within 12% of the measured one in two of them, but three times too small in YFe₂, and in 29 crystals whose d ln m/d ln V was 1 or more, another meta-GGA found no magnetic order in half, and typically differed by a factor of two in the rest."}, "caution": "The crystal's structure or ground state is in some doubt; see the notes after the results.", "structure": {"cell": {"a": 5.774, "c": 3.678}, "sites": [["Ni", "8h", 0.1868, 0.4113, 0], ["In", "2a", 0, 0, 0]], "relaxed_in": "r²SCAN", "starting_structure": "a calculated one from the Alexandria database"}, "values": {"log_moment_slope_with_log_volume": 2.81, "hydrostatic_bulk_modulus_GPa": 168}, "ground_state": {"method": "r²SCAN", "program": "dft", "energy_above_hull_meV_per_atom": 86, "magnetic_order": "ferromagnetic"}, "notes_on_the_results": {"notes": ["With 2% less and more volume (steps of 0.02 in ln V), and the shape and atoms relaxed, in the same magnetic order, the pressure changes by +3.52 and −3.21 GPa, which is a bulk modulus of 168 GPa. Each 1% of volume changes a by 0.36% and c by 0.28%.", "The integral of the spin density's size, which is 0.42 μB per atom, changes by −6.15% when squeezed and by +5.07% when stretched, so d ln m/d ln V is 2.81. The net moment changes by −0.095 and +0.075 μB per formula unit.", "The remaining notes are on the crystal's structure and ground state.", "DFT often gives a metal weak moments that the real one lacks, so this one's may not be real."]}, "run_times": {"this_property": ["r²SCAN relaxation in a fixed cell, 5 runs (5 atoms, 1,440 k-points, spin-polarised): from 9 s (1 step) to 54 s (3 steps) on 16 vCPUs, summing to 2.0 min."]}}